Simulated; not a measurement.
{"formula": "Ag2Au4Zn5", "space_group": "C2/m", "property": "Bader charges", "method": {"name": "r²SCAN, with Bader's analysis of the density", "program": "our DFT code", "known_error": "In our tests on over 100 crystals, our DFT code's and VASP's mean charges of an element differed by 0.01 e in the median, and by about 0.3 e at most, in perchlorates, where our DFT code's match a calculation with all the electrons."}, "notes": ["Sites are numbered by element in the order of the structure's list, and are given only where an element's atoms differ by 0.05 e or more.", "A Bader charge is not an oxidation state: in a salt it's usually smaller, and in an alloy it also counts how the atoms share the space.", "Our own script averages the atoms' charges, and gives any maximum of the density on a bond between two like atoms of a non-metal or metalloid to those atoms.", "Electrons between the atoms, as in an electride, count as an atom's unless the density has a maximum there.", "The values leave out spin–orbit coupling."], "structure": {"cell": {"a": 9.388, "b": 5.622, "c": 7.606, "beta": 114.04}, "sites": [["Ag", "4i", 0.409, 0, 0.7124], ["Au", "4i", 0.1168, 0, 0.367], ["Au", "4i", 0.2801, 0, 0.9986], ["Zn", "2a", 0, 0, 0], ["Zn", "8j", 0.1458, 0.2563, 0.6743]], "relaxed_in": "r²SCAN", "starting_structure": "a calculated one from the Alexandria database"}, "values": {"mean_charges_e": {"Ag": 0.01, "Au": -0.64, "Zn": 0.51}, "charges_of_unlike_sites_e": {"Au1": -0.73, "Au2": -0.55, "Zn1": 0.63, "Zn2": 0.48}, "mean_basin_volumes_Å3": {"Ag": 17.6, "Au": 21.3, "Zn": 12.6}}, "ground_state": {"method": "r²SCAN", "program": "our DFT code", "energy_above_hull_meV_per_atom": 64, "magnetic_order": "none"}, "run_times": {"this_property": ["Our DFT code, r²SCAN single point with Bader charges (11 atoms, 486 k-points): 12 s on 16 vCPUs (AMD EPYC)."]}}